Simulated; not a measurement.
{"formula": "MgCdSn2As4", "space_group": "I-4", "property": "surface energy and band edges", "of": {"face": "(1 1 0)", "terminations": ["MgSnAs2, with CdSnAs2 at 2.15 Å beneath it as cut", "CdSnAs2, with MgSnAs2 at 2.15 Å beneath it as cut"]}, "method": {"name": "r²SCAN+rVV10 on a slab, with HSE06 for the band edges that are marked so", "program": "dft", "known_error": "In our tests on ten faces, ionisation energies were on average 0.4 eV off in HSE06 and 0.8 in r²SCAN, and up to 1.1 and 1.7 too low (MgO), and seven faces' affinities 0.3 and 0.4 eV off on average, and up to 0.9 and 1.2; the surface energy is untested."}, "notes": ["The cut breaks 3.9 Sn–As (2.61 Å), 1.9 Cd–As (2.65 Å) and 1.9 Mg–As (2.61 Å) bonds per nm², for the two new faces together.", "The slab's two sides differ, so its energy and stress are their means, and any pair of numbers is in the order of the terminations.", "The slab is bare and stoichiometric. A learned potential (PET-OMat) chose its cut and starting positions, from which r²SCAN+rVV10 relaxed it, with its middle held. A reconstruction may have been missed.", "The values leave out spin–orbit coupling."], "caution": "The crystal's structure or ground state is in some doubt; see the notes after the results.", "structure": {"cell": {"a": 6.094, "c": 11.909}, "sites": [["Mg", "2a", 0, 0, 0], ["Cd", "2c", 0, 0.5, 0.25], ["Sn", "2b", 0, 0, 0.5], ["Sn", "2d", 0, 0.5, 0.75], ["As", "8g", 0.2469, 0.2521, 0.8765]], "relaxed_in": "r²SCAN+rVV10", "starting_structure": "a calculated one from the Open Quantum Materials Database", "slab": {"atoms": 40, "thickness_A": 21.5, "surface_cell": {"a": 7.35, "b": 7.35, "gamma": 108.2}}}, "values": {"mean_surface_energy_J_per_m2": 0.73, "ionisation_energy_eV": [5.16, 5.3], "electron_affinity_eV": [4.61, 4.76], "ionisation_energy_hse06_eV": [5.3, 5.43], "electron_affinity_hse06_eV": [4.46, 4.58], "mean_tensile_surface_stress_averaged_over_directions_N_per_m": 0.6, "outer_atoms_move_out_from_slab_middle_A": [{"As": {"least": 0.16, "greatest": 0.41}, "Mg": -0.41, "Sn": -0.45}, {"As": {"least": 0.12, "greatest": 0.38}, "Cd": -0.48, "Sn": -0.49}]}, "ground_state": {"method": "r²SCAN+rVV10", "program": "dft", "energy_above_hull_meV_per_atom": 0, "magnetic_order": "none"}, "notes_on_the_results": {"notes": ["The remaining notes are on the crystal's structure and ground state.", "At its size, the gap in r²SCAN+rVV10 is typically 20 to 40% too narrow, by our tests, and can be under half the real one."]}, "run_times": {"this_property": ["The learned potential PET-OMat, first guess at the structure, which DFT may not use (8 atoms): 8 s on 4 vCPUs (AMD EPYC).", "The learned potential PET-OMat, screening and relaxations of candidate slabs, 4 runs (at most 128 atoms): from 20 s (1 face) to 3.0 min (14 faces) on 16 vCPUs, summing to 5.7 min.", "r²SCAN+rVV10 single point, 24 runs: from 17 s (24 atoms, 9 k-points, cell with vacuum) to 4.4 min (64 atoms, 40 k-points, cell with vacuum) on 16 vCPUs (AMD EPYC), summing to 32 min.", "r²SCAN+rVV10 single point, 2 runs (8 atoms): 21 s (128 k-points) and 27 s (140 k-points) on 4 vCPUs (AMD EPYC).", "r²SCAN+rVV10 relaxation in a fixed cell, 7 runs (cell with vacuum): from 35 s (24 atoms, 9 k-points, 5 steps) to 5.1 min (64 atoms, 20 k-points, 6 steps) on 16 vCPUs (AMD EPYC), summing to 16 min.", "r²SCAN+rVV10 single point with band energies, 2 runs (cell with vacuum): 82 s (40 atoms, 16 k-points, bands at 20 k-points) and 4.0 min (64 atoms, 15 k-points, bands at 17 k-points) on 16 vCPUs (AMD EPYC).", "r²SCAN+rVV10 single point with band energies, 2 runs (8 atoms, bands at 1 k-point): 8 s (75 k-points) and 10 s (5×5×5 k-mesh) on 4 vCPUs (AMD EPYC).", "HSE06 single point (8 atoms, 75 k-points): 18 s on 16 vCPUs (AMD EPYC).", "HSE06 single point (24 atoms, 9 k-points, cell with vacuum): 9.7 min on 16 vCPUs (AMD EPYC).", "HSE06 single point, 2 runs (48 atoms, 6 k-points, cell with vacuum): 33 to 36 min each on 32 vCPUs (AMD EPYC).", "Together these used 55 vCPU-hours.", "These runs were for 5 cuts of its faces together."]}}